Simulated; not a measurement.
{"material": "amorphous Si₈₆Na₁₄ oxide", "family": "silicate glasses and oxynitrides", "design": {"base": "Si", "second": "Na", "second_percent": 14, "third": null, "third_percent": 0, "fourth": null, "fourth_percent": 0, "nitrogen": 0}, "nominal_atomic_percent": {"Na": 5.02, "O": 64.16, "Si": 30.82}, "method": "One cell of this glass, which learned potentials quenched from the melt and DFT then relaxed. One cell's values scatter about the glass's. Springs kept the hot anions from pairing. So fast a quench leaves more disorder than a real glass has, and the composition may really crystallise or unmix. VASP then calculated the cells in r²SCAN+rVV10 at one k-point, without spin. A cell counts as relaxed if no force is over 0.15 eV/Å. A learned potential proposes how the ions follow a strain or a field, and directions in which it slides are pinned. That can leave one cell's modulus a fifth too high. The moduli are Voigt's averages, an upper bound. Neighbours are counted within 1.32 times the cation's usual distance to its three nearest anions, and their means are over the cations. The mean bond length averages each kind of bond's median. The formation energy is from the elements' crystals and molecules, whose runs had their own cutoff and k-meshes, with no correction. The electrons' responses are plain r²SCAN's. The spectrum is of independent electrons on a finer mesh, with the empty bands raised by HSE06's shift. Tauc's line is fitted where α is 30,000 to 200,000 per cm, and no gap is given where it ends well below the cells' lowest transitions. The index is at 633 nm, from ε∞ in a finite field, with that spectrum's dispersion.", "check_against_measurements": {"summary": "Against measurements on dense films and bulk glasses of oxides and oxynitrides, this method's mean error, and its root-mean-square error in a change, were: density 1% low and 5% (45 cases); Young's modulus 18% low and 21% (29 cases); index 1% high and 3% (34 cases); dielectric constant κ 3% low and 37% (76 cases); Tauc gap 13% low and 23% (31 cases, and 1 with no value). Over amorphous materials of all sorts, they were 1% high and 2% for 50 bond lengths, and 1% high and 13% for 53 coordination numbers. No formation energy or thermal conductivity was compared.", "properties": {"density": {"bar": "met", "least_change_taken_as_resolved": "12%"}, "Young's modulus": {"bar": "missed, with an error in a change of 21% (23% among films), against a bar of 11% and 64% for predicting no change", "least_change_taken_as_resolved": "26%"}, "refractive index": {"bar": "missed, with an error in a change of 4.1% among films, against a bar of 3.5% and 19% for predicting no change", "least_change_taken_as_resolved": "7%"}, "dielectric constant κ": {"bar": "missed, with an error in a change of 37% (45% among films), against a bar of 15% and 90% for predicting no change", "least_change_taken_as_resolved": "45%"}, "Tauc gap": {"bar": "missed, with an error in a change of 23%, against a bar of 9% and 39% for predicting no change", "least_change_taken_as_resolved": "26%"}, "mean bond length": {"bar": "missed, with an error in a change of 2.7% among films, against a bar of 2% and 22% for predicting no change", "least_change_taken_as_resolved": "4%"}, "mean coordination number": {"bar": "missed, with an error in a change of 13% (15% among films), against a bar of 10% and 69% for predicting no change", "least_change_taken_as_resolved": "17%"}}}, "atoms_in_the_cell": {"Na": 6, "O": 65, "Si": 31}, "density_g_per_cm3": 2.123, "youngs_modulus_gpa": 60.047, "mean_coordination": 4.027, "mean_bond_length_angstrom": 1.753, "formation_energy_ev_per_atom": -2.914, "static_dielectric_constant": 4.013, "refractive_index": 1.442, "tauc_gap_ev": 6.7, "bulk_modulus_gpa": 35.291, "shear_modulus_gpa": 24.682, "electronic_dielectric_constant": 2.056, "hse06_gap_between_levels_at_gamma_ev": 5.151, "failures": [], "structure_from_the_learned_potential": {"cubic_cell_side_angstrom": 11.691, "positions_angstrom": {"Na": [[3.043, 10.021, 7.799], [9.672, 5.697, 5.944], [5.141, 3.457, 8.977], [1.007, 10.789, 9.8], [2.724, 2.369, 0.173], [4.886, 0.261, 11.55]], "O": [[5.72, 6.909, 6.998], [10.631, 6.761, 1.438], [11.312, 6.424, 10.567], [11.663, 8.736, 0.136], [1.479, 6.675, 0.774], [11.113, 4.276, 1.946], [11.247, 2.499, 8.391], [6.906, 10.802, 9.368], [9.117, 1.822, 9.879], [7.453, 9.274, 11.435], [4.717, 8.849, 4.139], [2.074, 8.742, 4.496], [4.985, 9.501, 10.528], [7.227, 3.569, 10.363], [3.272, 1.768, 3.857], [3.365, 0.675, 1.421], [8.7, 5.18, 1.882], [6.327, 5.606, 9.185], [10.275, 5.883, 3.971], [6.814, 8.192, 9.101], [6.046, 9.665, 1.999], [3.665, 6.782, 5.258], [2.642, 3.844, 5.18], [3.535, 2.373, 7.35], [10.729, 3.826, 10.55], [3.842, 7.463, 11.686], [10.038, 0.535, 0.93], [10.948, 3.714, 6.111], [6.897, 10.265, 4.439], [3.283, 7.177, 2.66], [11.573, 1.279, 10.639], [6.803, 3.265, 3.57], [4.37, 4.093, 3.167], [10.737, 1.108, 5.72], [0.112, 2.568, 3.878], [3.686, 1.922, 9.933], [4.728, 11.395, 3.507], [6.787, 11.223, 6.894], [2.093, 0.277, 8.338], [8.882, 5.622, 9.874], [0.561, 1.994, 1.334], [7.786, 7.702, 1.79], [0.263, 9.591, 2.665], [7.469, 1.121, 5.039], [10.162, 11.648, 3.456], [10.897, 5.128, 8.273], [2.106, 11.207, 3.56], [6.991, 5.889, 0.018], [4.317, 7.372, 9.138], [6.92, 1.116, 11.386], [0.744, 11.162, 0.508], [6.803, 1.623, 8.717], [0.072, 10.394, 5.133], [9.115, 10.766, 5.698], [5.804, 5.165, 5.093], [9.238, 2.868, 4.328], [8.078, 1.198, 2.523], [2.347, 9.159, 1.236], [4.662, 0.126, 8.218], [6.259, 5.71, 2.554], [4.038, 4.897, 7.08], [1.974, 3.735, 2.559], [1.518, 4.097, 7.503], [8.582, 10.266, 1.887], [2.444, 9.078, 9.856]], "Si": [[7.571, 11.264, 5.514], [3.357, 0.41, 2.958], [0.457, 3.186, 2.435], [0.817, 9.682, 1.149], [6.273, 0.144, 8.293], [5.843, 4.552, 3.586], [5.795, 7.035, 8.613], [7.472, 9.225, 1.352], [3.768, 8.391, 10.317], [7.457, 6.134, 1.556], [5.589, 10.058, 3.509], [10.616, 2.34, 9.87], [3.419, 7.899, 4.109], [9.157, 0.042, 2.186], [7.514, 1.937, 10.221], [11.546, 0.818, 0.499], [2.919, 3.73, 6.767], [3.062, 3.334, 3.704], [10.455, 5.269, 9.857], [10.461, 11.357, 5.022], [7.88, 2.118, 3.838], [11.633, 3.83, 7.576], [3.36, 1.176, 8.56], [6.554, 9.444, 10.118], [10.668, 2.553, 5.006], [4.787, 5.952, 6.078], [1.154, 9.992, 3.975], [7.399, 5.156, 10.337], [10.198, 5.555, 2.46], [2.766, 7.579, 1.178], [11.676, 7.11, 0.298]]}}, "structure_relaxed_by_dft": {"cubic_cell_side_angstrom": 11.701, "positions_angstrom": {"Na": [[3.07, 10.062, 7.878], [10.322, 6.016, 5.926], [5.222, 3.47, 8.965], [1.077, 10.832, 9.886], [2.751, 2.411, 0.164], [4.898, 0.293, 11.551]], "O": [[5.717, 6.876, 7.054], [10.529, 6.652, 1.234], [11.389, 6.428, 10.459], [11.636, 8.718, 0.107], [1.433, 6.662, 0.775], [11.025, 4.198, 1.859], [11.214, 2.451, 8.349], [6.925, 10.782, 9.391], [9.142, 1.822, 9.914], [7.46, 9.254, 11.472], [4.666, 8.847, 4.097], [2.022, 8.753, 4.491], [4.997, 9.48, 10.559], [7.262, 3.554, 10.451], [3.144, 1.761, 3.792], [3.322, 0.65, 1.364], [8.68, 5.268, 2.22], [6.361, 5.595, 9.276], [10.724, 5.953, 3.874], [6.827, 8.175, 9.131], [6.023, 9.732, 1.998], [3.628, 6.835, 5.327], [2.64, 3.824, 5.191], [3.606, 2.344, 7.332], [10.819, 3.812, 10.509], [3.827, 7.457, 0.044], [10.04, 0.593, 0.914], [11.031, 3.714, 6.065], [6.804, 10.309, 4.463], [3.214, 7.138, 2.697], [11.605, 1.253, 10.626], [6.774, 3.306, 3.587], [4.33, 4.059, 3.149], [10.708, 1.113, 5.707], [0.065, 2.525, 3.819], [3.749, 1.97, 9.937], [4.621, 11.401, 3.511], [6.818, 11.284, 6.924], [2.114, 0.314, 8.387], [8.942, 5.563, 9.836], [0.601, 1.987, 1.303], [7.755, 7.758, 1.885], [0.179, 9.534, 2.654], [7.447, 1.146, 5.018], [10.156, 11.699, 3.423], [10.964, 5.101, 8.221], [2.005, 11.201, 3.481], [7.195, 5.892, 0.081], [4.333, 7.333, 9.207], [6.98, 1.062, 11.442], [0.695, 11.139, 0.527], [6.822, 1.617, 8.786], [0.012, 10.394, 5.107], [9.074, 10.776, 5.64], [5.73, 5.21, 5.06], [9.224, 2.908, 4.342], [8.077, 1.264, 2.513], [2.292, 9.133, 1.266], [4.686, 0.111, 8.277], [6.183, 5.717, 2.506], [4.032, 4.889, 7.095], [1.905, 3.803, 2.571], [1.55, 4.001, 7.54], [8.561, 10.329, 1.885], [2.456, 9.07, 9.894]], "Si": [[7.531, 11.305, 5.505], [3.268, 0.397, 2.907], [0.42, 3.182, 2.396], [0.761, 9.651, 1.147], [6.298, 0.14, 8.34], [5.788, 4.573, 3.566], [5.81, 7.004, 8.668], [7.455, 9.265, 1.382], [3.775, 8.373, 10.365], [7.484, 6.175, 1.658], [5.518, 10.087, 3.503], [10.647, 2.316, 9.858], [3.366, 7.898, 4.127], [9.14, 0.1, 2.157], [7.544, 1.923, 10.286], [11.561, 0.817, 0.488], [2.948, 3.693, 6.77], [3.001, 3.34, 3.687], [10.522, 5.249, 9.802], [10.427, 11.382, 4.987], [7.865, 2.171, 3.839], [11.666, 3.77, 7.55], [3.404, 1.195, 8.58], [6.567, 9.427, 10.152], [10.663, 2.559, 4.979], [4.761, 5.97, 6.103], [1.085, 9.977, 3.945], [7.476, 5.139, 10.39], [10.281, 5.561, 2.44], [2.724, 7.554, 1.209], [11.665, 7.088, 0.215]]}}, "run_times": ["melt and quench on the learned potential PET-MAD-S 1.6, 3 runs (102 atoms): 3,943 to 4,663 s each on 4 vCPUs (AMD EPYC).", "r²SCAN+rVV10 relaxation in VASP, 6 runs (99 to 102 atoms): 394 to 1,297 s each on 16 vCPUs (AMD EPYC, Intel Xeon).", "r²SCAN response to a field in VASP, 4 runs (99 to 102 atoms): 701 to 1,603 s each on 16 vCPUs (AMD EPYC, Intel Xeon).", "r²SCAN+rVV10 force constants in VASP, 4 runs (99 to 102 atoms): 998 to 1,343 s each on 16 vCPUs (AMD EPYC, Intel Xeon).", "r²SCAN+rVV10 elastic constants in VASP, 6 runs (99 to 102 atoms): 1,619 to 3,071 s each on 16 vCPUs (AMD EPYC, Intel Xeon).", "HSE06 levels in VASP, 4 runs (99 to 102 atoms): 115 to 213 s each on 16 vCPUs (AMD EPYC).", "r²SCAN optical spectrum in VASP, 4 runs (99 to 102 atoms): 531 to 613 s each on 16 vCPUs (AMD EPYC, Intel Xeon).", "melt and quench on the learned potential PET-MAD-S 1.6 (with VASP's single points, to correct its pressure), 3 runs (99 atoms): 6,906 to 7,192 s each on 4 vCPUs (AMD EPYC).", "r²SCAN response to a field in VASP (again, by damped steps, as the Born charges had missed their sum rule) (99 atoms): 1,952 s on 16 vCPUs (Intel Xeon)."]}